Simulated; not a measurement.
{"formula": "ScCo2GaC", "space_group": "Cmcm", "property": "plasma frequency and Fermi velocity", "method": {"name": "r²SCAN", "program": "The DFT code and BoltzTraP2 26.3.1", "known_error": "In our tests on 28 metals, its plasma frequencies missed the measured ones by 13% in the median and were mostly too high, most of all in the magnets Fe and FeSn, at 1.7 and 2.6 times the measured."}, "notes": ["BoltzTraP2 interpolated the bands from 2576 irreducible k-points. The sums over the Fermi surface are at 300 K, without spin–orbit coupling. The plasma frequency is Drude's, unscreened. All electrons are taken to have one mean free path λ, which isn't calculated. Correlations that make electrons heavier are left out.", "These are the figures of the magnetic order that is given, and can change much with that order.", "The remaining notes are on the crystal's structure and ground state.", "r²SCAN puts the magnetic metals Cr, Fe and Co too low in energy beside many of their compounds, so one that has been made can seem unstable, most of all where that element is among its competing phases."], "caution": "The crystal's structure or ground state is in some doubt; see the notes after the results.", "structure": {"cell": {"a": 3.578, "b": 10.407, "c": 6.771}, "sites": [["Sc", "4c", 0, 0.4579, 0.25], ["Co", "8f", 0, 0.1599, 0.0585], ["Ga", "4c", 0, 0.7366, 0.25], ["C", "4a", 0, 0, 0]], "relaxed_in": "r²SCAN", "starting_structure": "a calculated one, made by putting other elements into a structure from the Materials Project or the Crystallography Open Database and relaxing it with the learned potential PET-OMat"}, "values": {"plasma_frequency_eV": 2.93, "rms_fermi_velocity_1e5_m_per_s": 2.65, "resistivity_times_mean_free_path_1e-16_ohm_m2": 16.5, "lowest_plasma_frequency_eV": 2.84, "highest_plasma_frequency_eV": 3.03, "resistivity_times_mean_free_path_along_best_axis_1e-16_ohm_m2": 15.1, "resistivity_times_mean_free_path_along_worst_axis_1e-16_ohm_m2": 17.5}, "ground_state": {"method": "r²SCAN", "program": "dft", "energy_above_hull_meV_per_atom": 73, "magnetic_order": "antiferromagnetic", "kind_of_order_is_decided_in_this_method": false}, "notes_on_the_results": {"notes": ["The plasma frequency is 3.03 eV along a, 2.92 along c and 2.84 along b, with a root mean square of 2.93. On their own k-mesh, these sums have 0.59 states per eV and atom at the Fermi level.", "The resistivity times λ is 15.1 × 10⁻¹⁶ Ω m² along c, 17.1 along a and 17.5 along b, with a harmonic mean of 16.5.", "The remaining notes are on the crystal's structure and ground state.", "The magnetic order is undecided, since the lowest states are too close to rank with confidence. DFT often gives a metal weak moments that the real one lacks, so this one's may not be real."]}, "run_times": {"this_property": ["r²SCAN single point with band energies, 16 runs (20 atoms, 400 k-points, spin-polarised): from 50 s (bands at 66 k-points) to 2.0 min (bands at 320 k-points) on 16 vCPUs (AMD EPYC), summing to 23 min.", "BoltzTraP2, band interpolation and Boltzmann transport, 5 runs (20 atoms, 20 bands): from 5 s (66 irreducible k-points) to 49 s (2,576 irreducible k-points) on 4 vCPUs (AMD EPYC), summing to 72 s.", "Together these used 6.3 vCPU-hours."]}}